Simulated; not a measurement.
{"fragment": "CH3C(CH2)CH2", "formula": "C4H7", "face": "θ-CuAl₂(101)", "about": "Part of a network of reactions for the thermal atomic layer deposition of CuAl2 on itself. The slab was cut from the crystal at rev-vdW-DF2's lattice (a = 6.044, c = 4.870 Å), and is 6.3 Å thick, with its lowest 42% of atoms held and Al and Cu outermost. In rev-vdW-DF2 its surface energy is 20% above that of the lowest face that was tried, (001), at chemical potentials midway between those of the film's equilibria with its two neighbouring solids. In rev-vdW-DF2's tests of this slab with Cl, CO and an adatom, a finer k-mesh than the energies' moved an energy of adsorption by up to 0.03 eV (2.5%), a wider cell (where the site was the same) by 0.01 eV (1.1%), and more held layers by 0.11 eV (10.4%), where the percentages are of those energies' mean size. By rev-vdW-DF2's static energies this ending would take up more Al even at the film's Al-poor limit, so a lone fragment here binds to a face that would probably be partly covered. The film is taken to be this form of the crystal, though it may grow in another, or be amorphous.", "method": "Plane-wave PAW DFT. rev-vdW-DF2 made the structures and vibrations, from starts that learned potentials proposed, and r²SCAN+rVV10, optB88-vdW and RPBE are single points on those structures. optB88-vdW is close kin to rev-vdW-DF2, so their agreement shows little, and RPBE has no dispersion, so it binds large fragments too weakly. A star marks what is adsorbed. Each fragment is alone in its cell on a clean face, where a film that grows is crowded and rough. Energies are electronic, with no zero-point energy unless they say so. The slab is Al48Cu24, with its lowest 30 atoms held, in a cell of 1.41 nm² by 22.5 Å, with a dipole correction. Its k-mesh is 2×2 shifted for structures and 3×3 shifted for energies, which are extrapolated from a Gaussian smearing of 0.2 eV. Each energy had a search for lower electronic states. rev-vdW-DF2's also tested for a magnet, and the other methods have spin only where it found one. Free molecules and solids were relaxed in rev-vdW-DF2 too, in cells and meshes of their own, and each method has one cutoff for them and the slab. Atoms count as bonded within 1.22 times the sum of their covalent radii plus 0.1 Å, and hollows of different stacking aren't told apart. Wavenumbers are with the slab held still, so by the reduced mass the stretch of a bond to one of its atoms is too low, by up to about half where that atom is much the lighter.", "search": "The learned potential PET-MAD relaxed 112 starts, which were made by docking it at random sites. It then tried 64 changes to the lowest. Another learned potential relaxed 144 more starts. DFT relaxed 5 of the proposed structures.", "known_errors": ["Against 9 binding energies of H, O and small molecules on Ru, Rh and Ir, derived from measurements, the mean absolute error was 0.33 eV (29% of the mean size) in rev-vdW-DF2, 0.49 (43%) in r²SCAN+rVV10, 0.33 (29%) in optB88-vdW and 0.29 (25%) in RPBE. In rev-vdW-DF2, all of them were too strong. RPBE's error is mostly that of NH₃ and two alkanes, which it binds too weakly or not at all. In rev-vdW-DF2, 7 differences between them of over 0.2 eV (0.61 on average) were 25% off, and 100% had the right sign. So rev-vdW-DF2 missed our pass mark (0.2 eV and 25%, with differences under 50% off and 85% right in sign). Trends between faces are barely tested. No measured case had a halogen, a precursor or a large ligand, or was on Mo or a compound.", "A random 75 early fragments were searched again, about three times as hard and from another seed. In rev-vdW-DF2 that found a state over 0.1 eV lower (3% of a mean formation energy) in 6 of them, by at most 0.8 eV. The larger ones among them had had about 50 to 65 starts on PET-MAD, where later ones have 112."], "first_starts_that_became_something_else_on_PET-MAD": {"cyclo[C(CH3)CH2CH2]*": 1}, "formation_energy_eV": {"reaction": "4 CH4(g) → CH3C(CH2)CH2* + 4.5 H2(g)", "rev-vdW-DF2": 3.06, "r²SCAN+rVV10": 3.35, "optB88-vdW": 3.0, "RPBE": 4.27, "range": "1.27 eV, 37% of their mean size (0.35 eV without RPBE)", "signs": "agree"}, "in_rev-vdW-DF2": {"bonded": "C to 1 Al; C to 1 Cu", "bonds_to_the_slab_Å": {"C1–Al(s)": [2.02], "C5–Cu(s)": [2.23]}, "own_bonds_Å": {"C1–C4": 1.48, "C4–C5": 1.38, "C4–C8": 1.5}, "bader_charge_e": -0.65, "bader_charges_e": {"C1": -0.61, "C4": -0.03, "C5": -0.15, "C8": 0.01}, "work_function_eV": {"clean": 4.6, "with_it": 4.21}, "d_band_centre_of_the_bonded_atoms_when_clean_eV": -3.3, "largest_move_of_a_slab_atom_Å": 0.81, "poses_and_their_eV_above_it_on_the_structures_mesh": [["C to 1 Al; C to 1 Cu", 0.0], ["C to 1 Cu; C to 1 Al", 0.04], ["C to 1 Al (×2)", 0.09], ["C to 1 Al", 0.19]], "structure_Å": "C1 0.00 0.00 1.91; H2 -0.99 0.15 2.37; H3 0.68 0.77 2.29; C4 0.51 -1.37 2.13; C5 -0.27 -2.48 1.85; H6 -1.34 -2.36 1.64; H7 0.04 -3.46 2.23; C8 1.87 -1.52 2.74; H9 2.25 -2.54 2.68; H10 1.79 -1.23 3.81; H11 2.60 -0.83 2.29; Al(s) -0.38 0.33 -0.04; Cu(s) 0.59 -2.51 -0.20"}, "notes_on_the_results": {"doubts": ["It moves an atom of the slab by 0.81 Å, so it doesn't simply lie on the face as that was cut."]}, "run_times": ["a search for a fragment's poses with the learned potential PET-MAD (83 atoms): 448 s on 16 vCPUs (Intel Xeon).", "relaxations with a learned potential, and not DFT (83 atoms): 24 s on one shared H100.", "rev-vdW-DF2 relaxation of a slab, 6 runs (72 to 83 atoms): 53 to 204 s each on 16 vCPUs (AMD EPYC, Intel Xeon).", "rev-vdW-DF2 single point on a slab, with a search for lower electronic states, 4 runs (72 to 83 atoms): 18 to 811 s each on 16 vCPUs (AMD EPYC, Intel Xeon).", "r²SCAN+rVV10 single point on a slab, with a search for lower electronic states, 2 runs (72 to 83 atoms): 152 to 290 s each on 16 vCPUs (Intel Xeon).", "optB88-vdW single point on a slab, with a search for lower electronic states, 2 runs (72 to 83 atoms): 28 to 90 s each on 16 vCPUs (AMD EPYC, Intel Xeon).", "RPBE single point on a slab, with a search for lower electronic states, 2 runs (72 to 83 atoms): 21 to 37 s each on 16 vCPUs (AMD EPYC, Intel Xeon).", "rev-vdW-DF2 force constants of an adsorbate by finite differences in the DFT code, 2 runs (83 atoms): 343 to 448 s each on 16 vCPUs (AMD EPYC, Intel Xeon)."]}